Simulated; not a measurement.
{"formula": "CsH", "space_group": "Fm-3m", "property": "a first look at the mean thermal expansion and, from orthorhombic up, each axis's", "method": {"name": "quasi-harmonic phonons in a learned potential, starting from the crystal as relaxed in r²SCAN+rVV10", "program": "the learned potential PET-MAD", "settings": {"potential": "PET-MAD"}, "run_in": "PET-MAD", "by_quantity": ["bulk modulus: PET-MAD, Reuss's bound at 300 K, on a structure that the potential relaxed and DFT didn't", "Grüneisen parameter, linear thermal expansion: PET-MAD, quasi-harmonic to first order, on a structure that the potential relaxed and DFT didn't, at 300 K", "heat capacity: PET-MAD, quasi-harmonic to first order, at constant pressure, on a structure that the potential relaxed and DFT didn't, at 300 K"], "in_general": "The potential, not DFT, relaxes the crystal, whose phonons are calculated with it pulled and pushed. Grüneisen's relation gives the expansion, at the volume of 0 K. A potential's phonons can change erratically with strain. Which axis expands most is often wrong. The potential gives the forces and stresses. Our own scripts relax the crystal and take its compliance and force constants by finite differences, phonopy interpolates those, and the scripts sum over the modes.", "caveats": ["This first-order formula was chosen here over the full quasi-harmonic one because it matched measured expansions better, and this crystal may have been among those compared."]}, "values": {"mean_linear_thermal_expansion_at_300_K_by_a_learned_potential_in_10⁻⁶/K": 43.8, "mean_linear_thermal_expansion_from_300_to_1000_K_by_a_learned_potential_in_10⁻⁶/K": null, "mean_Grüneisen_parameter_at_300_K_by_a_learned_potential": 1.08, "thermal_pressure_coefficient_at_300_K_by_a_learned_potential_in_MPa/K": 1.09, "Reuss_bulk_modulus_at_300_K_by_a_learned_potential_in_GPa": "7.7 (and 9.2 at 0 K without vibrations)", "heat_capacity_at_constant_pressure_at_300_K_by_a_learned_potential_in_J/(K·mol_of_atoms)": 21.3, "thermal_expansion_along_a_at_300_K_by_a_learned_potential_in_10⁻⁶/K": 43.8, "thermal_expansion_along_b_at_300_K_by_a_learned_potential_in_10⁻⁶/K": 43.8, "thermal_expansion_along_c_at_300_K_by_a_learned_potential_in_10⁻⁶/K": 43.8}, "structure": {"cell": {"a": 6.285}, "sites": [["Cs", "4a", 0, 0, 0], ["H", "4b", 0.5, 0.5, 0.5]], "relaxed_in": "r²SCAN+rVV10", "starting_structure": "a measured one from the Crystallography Open Database"}, "notes_on_the_results": {"notes": ["Thermal expansion, quasi-harmonic to first order, in the learned potential PET-MAD, which learned r²SCAN. The potential itself relaxed the crystal, to 32.27 Å³ per atom, and every value here is for that structure, which DFT didn't relax. The phonons are on a dense mesh, with the crystal pulled and pushed a little. It leaves out electrons, spins, defects, melting and other changes of phase, and any anharmonicity beyond the modes' shift with strain.", "At 300 K the mean linear coefficient is 43.8 × 10⁻⁶/K. The mean coefficient is 24.0 at 100 K, 35.8 at 200 K and 47.9 at 400 K. By 500 K its mean length has changed by over 1.7%, beyond which this first-order theory isn't trusted. At face value, and if the crystal stays solid, it gives an average of 51.1 from 300 to 1000 K, which isn't counted as a result. The modes and the stiffness are kept as at 0 K, so a real crystal's coefficient usually rises further when hot.", "At 300 K the coefficient is the mean Grüneisen parameter, 1.08, times the heat capacity, 1.01 J/(K cm³), over three times the bulk modulus, 8.3 GPa by Reuss's bound, all at the volume that zero-point motion gives at 0 K. The first two multiply to the thermal pressure coefficient, by which the pressure rises at fixed volume: 1.09 MPa/K.", "The lower half of the modes, at 44 cm⁻¹ on average and with 100% of their kinetic energy on Cs, have a Grüneisen parameter of 0.93, and add 22.9 × 10⁻⁶/K to the mean coefficient. For the upper half (495 cm⁻¹, 100% on H) those are 1.32 and 20.8.", "Zero-point motion changes the static crystal's volume by +3.47%, and warming to 300 K by a further +2.64%. That takes the bulk modulus from the static crystal's 9.2 GPa to 7.7. The heat capacity at 300 K is 20.4 J/(K·mol of atoms) at constant volume, and 21.3 at constant pressure."]}, "run_times": {"this_calculation": ["The learned potential PET-MAD, relaxation (2 atoms): 15 s on 4 vCPUs (AMD EPYC).", "The learned potential PET-MAD, relaxation, and quasi-harmonic phonons in supercells (2-atom unit cell): 38 s on 4 vCPUs (AMD EPYC).", "Together these used 3.5 vCPU-minutes."]}}